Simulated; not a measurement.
{"formula": "ReB2", "space_group": "P6_3/mmc", "property": "sound speeds, the Debye temperature, and rough estimates of the thermal conductivity", "method": {"name": "Christoffel's equation for sound, starting from the crystal as relaxed in PBEsol", "program": "dft", "run_in": "PBEsol", "by_quantity": ["Debye temperature, longitudinal speed of sound, transverse speed of sound: PBEsol, from the elastic constants"], "in_general": "The elastic constants, from strained cells in the ground state's own method, give the speeds and the Debye temperature. Cahill's model gives the conductivity of a glass, and Slack's formula a rough one for the crystal, with no scattering calculated and the anharmonicity guessed from Poisson's ratio. In our test on 51 measured crystals, with r²SCAN's elastic constants, Slack's was typically off by a factor of 2.6, either way. The ground state's own program gives the stresses. Our own scripts fit the elastic constants to them, and apply the published formulas."}, "structure": {"cell": {"a": 2.89, "c": 7.453}, "sites": [["Re", "2c", "1/3", "2/3", 0.25], ["B", "4f", "1/3", "2/3", 0.5482]], "relaxed_in": "PBEsol", "starting_structure": "a measured one from the Crystallography Open Database"}, "values": {"longitudinal_sound_speed_of_a_polycrystal_in_km/s": 7.58, "shear_sound_speed_of_a_polycrystal_in_km/s": 4.72, "Debye_mean_of_the_sound_speeds_in_km/s": 5.17, "highest_sound_speed_in_any_direction_in_km/s": 9.11, "lowest_sound_speed_in_any_direction_in_km/s": 4.38, "acoustic_impedance_of_a_polycrystal_in_MRayl": 97.1, "Debye_temperature_from_the_elastic_constants_in_K": 740, "least_lattice_thermal_conductivity_at_300_K_by_Cahill's_model_in_W/(m_K)": 1.61, "lattice_thermal_conductivity_at_300_K_by_Slack's_formula_in_W/(m_K)": null}, "notes_on_the_results": {"notes": ["Sound, from the elastic constants by the DFT code's PBEsol: in a polycrystal 7.58 km/s lengthwise and 4.72 in shear, from a bulk modulus of 356 GPa, a shear modulus of 285 GPa and a density of 12.80 g/cm³. Its acoustic impedance is 97.1 MRayl.", "The three waves' speeds in km/s are 7.20, 4.66 and 4.38 along a; 9.11, 4.66 and 4.66 along c. Over all directions they range from 4.38 to 9.11.", "Debye temperature: 740 K, from a mean speed of 5.17 km/s, which is over the single crystal's directions and weights the slowest waves most.", "Cahill's model gives 1.61 W/(m K) at 300 K for the conductivity that its lattice would have as a glass, which is roughly the least that it could have.", "In PBEsol it is a metal, whose electrons carry and scatter heat, so Slack's estimate is left out."]}, "run_times": {"this_calculation": ["PBEsol relaxation in a fixed cell for the elastic constants, 4 runs (6 atoms, 4,761 k-points): from 3 s (3 steps) to 40 s (4 steps) on 16 vCPUs, summing to 62 s."]}}